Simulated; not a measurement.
{"series": "Ions by the loss of CO from MF4(CO), in the gas", "what_changes": "the central atom, M", "about": "These values are gathered from the members' own records, and the series may have further members that aren't given here. A pair of members is compared in the methods that have both. The methods disagree on it if two put it in opposite orders, each by more than any stated margin, and it's otherwise too close to tell if one is within that margin. Signs are counted likewise. A percentage is null where the mean size is within the margin. Agreement between methods doesn't show that they're right.", "quantities": [{"quantity": "the threshold at 0 K of dissociative ionisation, in eV", "methods_and_checks": ["A threshold is the least energy that an electron has to bring for the parts at rest, with no barrier or resonance calculated, and a negative one means that the step gives out energy. Single points in PySCF, in a triple-zeta basis with diffuse functions (quadruple zeta for CCSD(T)), on ωB97X-D3(BJ) structures, with a shared spin–orbit shift and, unless the value is vertical, zero-point energy. A member may never have been made. Each ion has the lowest form that any start reached. Other isomers weren't searched for, and may lie lower. The check that follows covers only the members that are marked as within it. On 16 measured thresholds of dissociative ionisation (of halomethanes, three hydrides and three carbonyls), ωB97M-V is off by a mean of 0.25 eV (2.1%), which passes the limit of 3% that was set beforehand, as do its trends."], "members": [{"member": "e⁻ + TiF4(CO) → TiF4⁺ + CO + 2 e⁻", "ωB97M-V": 14.5, "PBE0-D3(BJ)": 14.44, "r²SCAN-D4": 14.46, "B2GP-PLYP-D3(BJ)": 14.56, "CCSD(T)": 14.61}, {"member": "e⁻ + ZrF4(CO) → ZrF4⁺ + CO + 2 e⁻", "ωB97M-V": 14.08, "PBE0-D3(BJ)": 13.92, "r²SCAN-D4": 13.75, "B2GP-PLYP-D3(BJ)": 14.35, "CCSD(T)": 14.41}, {"member": "e⁻ + HfF4(CO) → HfF4⁺ + CO + 2 e⁻", "ωB97M-V": 14.33, "PBE0-D3(BJ)": 14.17, "r²SCAN-D4": 14.04, "B2GP-PLYP-D3(BJ)": 14.6, "CCSD(T)": 14.63}, {"member": "e⁻ + SnF4(CO) → SnF4⁺ + CO + 2 e⁻", "ωB97M-V": 14.27, "PBE0-D3(BJ)": 14.1, "r²SCAN-D4": 13.91, "B2GP-PLYP-D3(BJ)": 14.5, "CCSD(T)": 14.59}], "agreement": {"margin": 0.05, "all methods": {"on_each_member's_sign": {"agree": 4, "disagree": 0}, "on_each_pair's_order": {"agree": 3, "disagree": 0, "too_close_to_tell": 3}}, "PBE0-D3(BJ) against ωB97M-V": {"on_each_member's_sign": {"agree": 4, "disagree": 0}, "on_each_pair's_order": {"agree": 6, "disagree": 0}, "mean_difference": -0.138, "mean_absolute_difference_as_percent_of_the_mean_size": 1.0, "mean_absolute_difference_in_changes_between_members_as_percent_of_their_mean_size": 25.0}, "r²SCAN-D4 against ωB97M-V": {"on_each_member's_sign": {"agree": 4, "disagree": 0}, "on_each_pair's_order": {"agree": 6, "disagree": 0}, "mean_difference": -0.255, "mean_absolute_difference_as_percent_of_the_mean_size": 1.8, "mean_absolute_difference_in_changes_between_members_as_percent_of_their_mean_size": 75.8}, "B2GP-PLYP-D3(BJ) against ωB97M-V": {"on_each_member's_sign": {"agree": 4, "disagree": 0}, "on_each_pair's_order": {"agree": 5, "disagree": 0, "too_close_to_tell": 1}, "mean_difference": 0.208, "mean_absolute_difference_as_percent_of_the_mean_size": 1.5, "mean_absolute_difference_in_changes_between_members_as_percent_of_their_mean_size": 50.8}, "CCSD(T) against ωB97M-V": {"on_each_member's_sign": {"agree": 4, "disagree": 0}, "on_each_pair's_order": {"agree": 3, "disagree": 0, "too_close_to_tell": 3}, "mean_difference": 0.265, "mean_absolute_difference_as_percent_of_the_mean_size": 1.9, "mean_absolute_difference_in_changes_between_members_as_percent_of_their_mean_size": 51.5}}}, {"quantity": "the threshold at 0 K of dissociative attachment, with the electron on what remains, in eV", "methods_and_checks": ["A threshold is the least energy that an electron has to bring for the parts at rest, with no barrier or resonance calculated, and a negative one means that the step gives out energy. Single points in PySCF, in a triple-zeta basis with diffuse functions (quadruple zeta for CCSD(T)), on ωB97X-D3(BJ) structures, with a shared spin–orbit shift and, unless the value is vertical, zero-point energy. A member may never have been made. Each ion has the lowest form that any start reached. Other isomers weren't searched for, and may lie lower. Thresholds of attachment aren't checked against measurements."], "members": [{"member": "e⁻ + TiF4(CO) → TiF4⁻ + CO", "ωB97M-V": -1.64, "PBE0-D3(BJ)": -1.44, "r²SCAN-D4": -1.01, "B2GP-PLYP-D3(BJ)": -1.48, "CCSD(T)": -1.5}, {"member": "e⁻ + ZrF4(CO) → ZrF4⁻ + CO", "ωB97M-V": -0.28, "PBE0-D3(BJ)": -0.28, "r²SCAN-D4": -0.29, "B2GP-PLYP-D3(BJ)": -0.24, "CCSD(T)": -0.27}, {"member": "e⁻ + HfF4(CO) → HfF4⁻ + CO", "ωB97M-V": -0.08, "PBE0-D3(BJ)": -0.11, "r²SCAN-D4": -0.11, "B2GP-PLYP-D3(BJ)": -0.06, "CCSD(T)": -0.12}, {"member": "e⁻ + SnF4(CO) → SnF4⁻ + CO", "ωB97M-V": -2.23, "PBE0-D3(BJ)": -2.23, "r²SCAN-D4": -2.26, "B2GP-PLYP-D3(BJ)": -2.2, "CCSD(T)": -2.1}], "agreement": {"margin": 0.05, "all methods": {"on_each_member's_sign": {"agree": 4, "disagree": 0}, "on_each_pair's_order": {"agree": 6, "disagree": 0}}, "PBE0-D3(BJ) against ωB97M-V": {"on_each_member's_sign": {"agree": 4, "disagree": 0}, "on_each_pair's_order": {"agree": 6, "disagree": 0}, "mean_difference": 0.0425, "mean_absolute_difference_as_percent_of_the_mean_size": 5.4, "mean_absolute_difference_in_changes_between_members_as_percent_of_their_mean_size": 8.8}, "r²SCAN-D4 against ωB97M-V": {"on_each_member's_sign": {"agree": 4, "disagree": 0}, "on_each_pair's_order": {"agree": 6, "disagree": 0}, "mean_difference": 0.14, "mean_absolute_difference_as_percent_of_the_mean_size": 16.5, "mean_absolute_difference_in_changes_between_members_as_percent_of_their_mean_size": 25.6}, "B2GP-PLYP-D3(BJ) against ωB97M-V": {"on_each_member's_sign": {"agree": 4, "disagree": 0}, "on_each_pair's_order": {"agree": 6, "disagree": 0}, "mean_difference": 0.0625, "mean_absolute_difference_as_percent_of_the_mean_size": 5.9, "mean_absolute_difference_in_changes_between_members_as_percent_of_their_mean_size": 5.5}, "CCSD(T) against ωB97M-V": {"on_each_member's_sign": {"agree": 4, "disagree": 0}, "on_each_pair's_order": {"agree": 6, "disagree": 0}, "mean_difference": 0.06, "mean_absolute_difference_as_percent_of_the_mean_size": 7.6, "mean_absolute_difference_in_changes_between_members_as_percent_of_their_mean_size": 8.5}}}]}